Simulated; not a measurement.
{"series": "dissociative adsorption, as the reaction changes (crystal: Ge; face: (001)-2×1; cover of the other sites: none; at the two atoms of one dimer (bare Ge and bare Ga))", "what_changes": "the reaction", "about": "These values are gathered from the members' own records, and the series may have further members that aren't given here. A pair of members is compared in the methods that have both. The methods disagree on it if two put it in opposite orders, each by more than any stated margin, and it's otherwise too close to tell if one is within that margin. Signs are counted likewise. A percentage is null where the mean size is within the margin. Agreement between methods doesn't show that they're right.", "quantities": [{"quantity": "the barrier from the lowest earlier minimum on the surface to the saddle, in eV", "methods_and_checks": ["Plane-wave PAW DFT on slabs in the DFT code, with no zero-point terms. A learned potential proposed the structures, r²SCAN+rVV10 converged them, and any other method is a single point on those. This sort of step missed our check against measurements. Against 3 measured activation energies of hydrides' and HCl's sticking on Si(001) and Ge(001), with zero-point terms added and the lowest of our mechanisms for each, r²SCAN+rVV10 was off by 0.33 eV on average (98% of their mean size), and too low in each. On the same structures the error was 0.26 eV (77%) in HSE06-D3(BJ), 0.21 eV (62%) in rev-vdW-DF2, 0.19 eV (57%) in RPBE. An apparent activation energy of sticking is only a rough measure of the saddle's energy from the gas. RPBE has no dispersion term, so can put a state that dispersion binds, as it does a large adsorbed molecule, far too high. The methods' agreement is therefore also counted without it."], "members": [{"member": "AsH₃(g) → AsH₂* + H*", "note": "Its own record lists a doubt.", "r²SCAN+rVV10": 0.79, "HSE06-D3(BJ)": 0.86, "rev-vdW-DF2": 0.7, "RPBE": 0.57}, {"member": "BH₃(g) → BH₂* + H*", "note": "In its lowest product a fragment is also bonded to a further atom of the surface, and other members may have missed such a form. Its reaction energy is for the product in which BH₂ goes to the Ga atom and H to the Ge atom, and its other values are for a path on which BH₂ goes to the Ge atom and H to the Ga atom.", "r²SCAN+rVV10": 0.67, "HSE06-D3(BJ)": 0.74, "rev-vdW-DF2": 0.68, "RPBE": 0.7}, {"member": "GeH₄(g) → GeH₃* + H*", "note": "Its own record lists a doubt.", "r²SCAN+rVV10": 0.82, "HSE06-D3(BJ)": 0.88, "rev-vdW-DF2": 0.86, "RPBE": 0.8}, {"member": "PH₃(g) → PH₂* + H*", "note": "Its own record lists a doubt.", "r²SCAN+rVV10": 1.25, "HSE06-D3(BJ)": 1.35, "rev-vdW-DF2": 1.16, "RPBE": 1.11}, {"member": "SiH₂Cl₂(g) → SiHCl₂* + H*", "note": "Its own record lists a doubt. Its reaction energy is for the product in which SiHCl₂ goes to the Ga atom and H to the Ge atom, and its other values are for a path on which SiHCl₂ goes to the Ge atom and H to the Ga atom.", "r²SCAN+rVV10": 0.75, "HSE06-D3(BJ)": 0.85, "rev-vdW-DF2": 0.8, "RPBE": 0.52}, {"member": "SiH₃CH₃(g) → SiH₂CH₃* + H*", "note": "Its own record lists a doubt. Its reaction energy is for the product in which SiH₂CH₃ goes to the Ge atom and H to the Ga atom, and its other values are for a path on which SiH₂CH₃ goes to the Ga atom and H to the Ge atom.", "r²SCAN+rVV10": 0.73, "HSE06-D3(BJ)": 0.76, "rev-vdW-DF2": 0.77, "RPBE": 0.78}, {"member": "SiH₄(g) → SiH₃* + H*", "r²SCAN+rVV10": 0.71, "HSE06-D3(BJ)": 0.78, "rev-vdW-DF2": 0.8, "RPBE": 0.77}, {"member": "Si₂H₆(g) → Si₂H₅* + H*", "note": "Its own record lists a doubt. Its reaction energy is for the product in which Si₂H₅ goes to the Ga atom and H to the Ge atom, and its other values are for a path on which Si₂H₅ goes to the Ge atom and H to the Ga atom.", "r²SCAN+rVV10": 0.68, "HSE06-D3(BJ)": 0.73, "rev-vdW-DF2": 0.72, "RPBE": 0.6}], "agreement": {"margin": 0.03, "all methods but RPBE": {"on_each_member's_sign": {"agree": 8, "disagree": 0}, "on_each_pair's_order": {"agree": 14, "disagree": 3, "too_close_to_tell": 11}}, "all methods": {"on_each_member's_sign": {"agree": 8, "disagree": 0}, "on_each_pair's_order": {"agree": 10, "disagree": 9, "too_close_to_tell": 9}}, "HSE06-D3(BJ) against r²SCAN+rVV10": {"on_each_member's_sign": {"agree": 8, "disagree": 0}, "on_each_pair's_order": {"agree": 19, "disagree": 0, "too_close_to_tell": 9}, "mean_difference": 0.0688, "mean_absolute_difference_as_percent_of_the_mean_size": 8.6, "mean_absolute_difference_in_changes_between_members_as_percent_of_their_mean_size": 15.3}, "rev-vdW-DF2 against r²SCAN+rVV10": {"on_each_member's_sign": {"agree": 8, "disagree": 0}, "on_each_pair's_order": {"agree": 17, "disagree": 3, "too_close_to_tell": 8}, "mean_difference": 0.0112, "mean_absolute_difference_as_percent_of_the_mean_size": 7.0, "mean_absolute_difference_in_changes_between_members_as_percent_of_their_mean_size": 40.8}, "RPBE against r²SCAN+rVV10": {"on_each_member's_sign": {"agree": 8, "disagree": 0}, "on_each_pair's_order": {"agree": 14, "disagree": 6, "too_close_to_tell": 8}, "mean_difference": -0.0687, "mean_absolute_difference_as_percent_of_the_mean_size": 13.0, "mean_absolute_difference_in_changes_between_members_as_percent_of_their_mean_size": 78.7}}}, {"quantity": "the largest rise on the whole way from the reactants to the products, any desorption included, in eV", "methods_and_checks": ["Plane-wave PAW DFT on slabs in the DFT code, with no zero-point terms. A learned potential proposed the structures, r²SCAN+rVV10 converged them, and any other method is a single point on those. This sort of step missed our check against measurements. Against 3 measured activation energies of hydrides' and HCl's sticking on Si(001) and Ge(001), with zero-point terms added and the lowest of our mechanisms for each, r²SCAN+rVV10 was off by 0.33 eV on average (98% of their mean size), and too low in each. On the same structures the error was 0.26 eV (77%) in HSE06-D3(BJ), 0.21 eV (62%) in rev-vdW-DF2, 0.19 eV (57%) in RPBE. An apparent activation energy of sticking is only a rough measure of the saddle's energy from the gas. RPBE has no dispersion term, so can put a state that dispersion binds, as it does a large adsorbed molecule, far too high. The methods' agreement is therefore also counted without it."], "members": [{"member": "AsH₃(g) → AsH₂* + H*", "note": "Its own record lists a doubt.", "r²SCAN+rVV10": 0.79, "HSE06-D3(BJ)": 0.86, "rev-vdW-DF2": 0.7, "RPBE": 0.57}, {"member": "BH₃(g) → BH₂* + H*", "note": "In its lowest product a fragment is also bonded to a further atom of the surface, and other members may have missed such a form. Its reaction energy is for the product in which BH₂ goes to the Ga atom and H to the Ge atom, and its other values are for a path on which BH₂ goes to the Ge atom and H to the Ga atom.", "r²SCAN+rVV10": 0.67, "HSE06-D3(BJ)": 0.74, "rev-vdW-DF2": 0.68, "RPBE": 0.7}, {"member": "GeH₄(g) → GeH₃* + H*", "note": "Its own record lists a doubt.", "r²SCAN+rVV10": 0.82, "HSE06-D3(BJ)": 0.88, "rev-vdW-DF2": 0.86, "RPBE": 0.92}, {"member": "PH₃(g) → PH₂* + H*", "note": "Its own record lists a doubt.", "r²SCAN+rVV10": 1.25, "HSE06-D3(BJ)": 1.35, "rev-vdW-DF2": 1.16, "RPBE": 1.11}, {"member": "SiH₂Cl₂(g) → SiHCl₂* + H*", "note": "Its own record lists a doubt. Its reaction energy is for the product in which SiHCl₂ goes to the Ga atom and H to the Ge atom, and its other values are for a path on which SiHCl₂ goes to the Ge atom and H to the Ga atom.", "r²SCAN+rVV10": 0.75, "HSE06-D3(BJ)": 0.85, "rev-vdW-DF2": 0.8, "RPBE": 0.85}, {"member": "SiH₃CH₃(g) → SiH₂CH₃* + H*", "note": "Its own record lists a doubt. Its reaction energy is for the product in which SiH₂CH₃ goes to the Ge atom and H to the Ga atom, and its other values are for a path on which SiH₂CH₃ goes to the Ga atom and H to the Ge atom.", "r²SCAN+rVV10": 0.73, "HSE06-D3(BJ)": 0.76, "rev-vdW-DF2": 0.77, "RPBE": 0.92}, {"member": "SiH₄(g) → SiH₃* + H*", "r²SCAN+rVV10": 0.71, "HSE06-D3(BJ)": 0.78, "rev-vdW-DF2": 0.8, "RPBE": 0.89}, {"member": "Si₂H₆(g) → Si₂H₅* + H*", "note": "Its own record lists a doubt. Its reaction energy is for the product in which Si₂H₅ goes to the Ga atom and H to the Ge atom, and its other values are for a path on which Si₂H₅ goes to the Ge atom and H to the Ga atom.", "r²SCAN+rVV10": 0.68, "HSE06-D3(BJ)": 0.73, "rev-vdW-DF2": 0.72, "RPBE": 0.86}], "agreement": {"margin": 0.03, "all methods but RPBE": {"on_each_member's_sign": {"agree": 8, "disagree": 0}, "on_each_pair's_order": {"agree": 14, "disagree": 3, "too_close_to_tell": 11}}, "all methods": {"on_each_member's_sign": {"agree": 8, "disagree": 0}, "on_each_pair's_order": {"agree": 11, "disagree": 7, "too_close_to_tell": 10}}, "HSE06-D3(BJ) against r²SCAN+rVV10": {"on_each_member's_sign": {"agree": 8, "disagree": 0}, "on_each_pair's_order": {"agree": 19, "disagree": 0, "too_close_to_tell": 9}, "mean_difference": 0.0688, "mean_absolute_difference_as_percent_of_the_mean_size": 8.6, "mean_absolute_difference_in_changes_between_members_as_percent_of_their_mean_size": 15.3}, "rev-vdW-DF2 against r²SCAN+rVV10": {"on_each_member's_sign": {"agree": 8, "disagree": 0}, "on_each_pair's_order": {"agree": 17, "disagree": 3, "too_close_to_tell": 8}, "mean_difference": 0.0112, "mean_absolute_difference_as_percent_of_the_mean_size": 7.0, "mean_absolute_difference_in_changes_between_members_as_percent_of_their_mean_size": 40.8}, "RPBE against r²SCAN+rVV10": {"on_each_member's_sign": {"agree": 8, "disagree": 0}, "on_each_pair's_order": {"agree": 14, "disagree": 6, "too_close_to_tell": 8}, "mean_difference": 0.0525, "mean_absolute_difference_as_percent_of_the_mean_size": 17.8, "mean_absolute_difference_in_changes_between_members_as_percent_of_their_mean_size": 98.0}}}, {"quantity": "the saddle's energy from the gas, in eV", "methods_and_checks": ["Plane-wave PAW DFT on slabs in the DFT code, with no zero-point terms. A learned potential proposed the structures, r²SCAN+rVV10 converged them, and any other method is a single point on those. This sort of step missed our check against measurements. Against 3 measured activation energies of hydrides' and HCl's sticking on Si(001) and Ge(001), with zero-point terms added and the lowest of our mechanisms for each, r²SCAN+rVV10 was off by 0.33 eV on average (98% of their mean size), and too low in each. On the same structures the error was 0.26 eV (77%) in HSE06-D3(BJ), 0.21 eV (62%) in rev-vdW-DF2, 0.19 eV (57%) in RPBE. An apparent activation energy of sticking is only a rough measure of the saddle's energy from the gas. RPBE has no dispersion term, so can put a state that dispersion binds, as it does a large adsorbed molecule, far too high. The methods' agreement is therefore also counted without it."], "members": [{"member": "AsH₃(g) → AsH₂* + H*", "note": "Its own record lists a doubt.", "r²SCAN+rVV10": 0.03, "HSE06-D3(BJ)": -0.03, "rev-vdW-DF2": 0.13, "RPBE": 0.38}, {"member": "BH₃(g) → BH₂* + H*", "note": "In its lowest product a fragment is also bonded to a further atom of the surface, and other members may have missed such a form. Its reaction energy is for the product in which BH₂ goes to the Ga atom and H to the Ge atom, and its other values are for a path on which BH₂ goes to the Ge atom and H to the Ga atom.", "r²SCAN+rVV10": -0.82, "HSE06-D3(BJ)": -0.75, "rev-vdW-DF2": -0.6, "RPBE": -0.3}, {"member": "GeH₄(g) → GeH₃* + H*", "note": "Its own record lists a doubt.", "r²SCAN+rVV10": 0.44, "HSE06-D3(BJ)": 0.41, "rev-vdW-DF2": 0.55, "RPBE": 0.92}, {"member": "PH₃(g) → PH₂* + H*", "note": "Its own record lists a doubt.", "r²SCAN+rVV10": 0.2, "HSE06-D3(BJ)": 0.21, "rev-vdW-DF2": 0.32, "RPBE": 0.7}, {"member": "SiH₂Cl₂(g) → SiHCl₂* + H*", "note": "Its own record lists a doubt. Its reaction energy is for the product in which SiHCl₂ goes to the Ga atom and H to the Ge atom, and its other values are for a path on which SiHCl₂ goes to the Ge atom and H to the Ga atom.", "r²SCAN+rVV10": 0.18, "HSE06-D3(BJ)": 0.08, "rev-vdW-DF2": 0.32, "RPBE": 0.85}, {"member": "SiH₃CH₃(g) → SiH₂CH₃* + H*", "note": "Its own record lists a doubt. Its reaction energy is for the product in which SiH₂CH₃ goes to the Ge atom and H to the Ga atom, and its other values are for a path on which SiH₂CH₃ goes to the Ga atom and H to the Ge atom.", "r²SCAN+rVV10": 0.25, "HSE06-D3(BJ)": 0.18, "rev-vdW-DF2": 0.4, "RPBE": 0.92}, {"member": "SiH₄(g) → SiH₃* + H*", "r²SCAN+rVV10": 0.39, "HSE06-D3(BJ)": 0.35, "rev-vdW-DF2": 0.55, "RPBE": 0.89}, {"member": "Si₂H₆(g) → Si₂H₅* + H*", "note": "Its own record lists a doubt. Its reaction energy is for the product in which Si₂H₅ goes to the Ga atom and H to the Ge atom, and its other values are for a path on which Si₂H₅ goes to the Ge atom and H to the Ga atom.", "r²SCAN+rVV10": 0.12, "HSE06-D3(BJ)": 0.0, "rev-vdW-DF2": 0.26, "RPBE": 0.86}], "agreement": {"margin": 0.03, "all methods but RPBE": {"on_each_member's_sign": {"agree": 6, "disagree": 0, "too_close_to_tell": 2}, "on_each_pair's_order": {"agree": 24, "disagree": 0, "too_close_to_tell": 4}}, "all methods": {"on_each_member's_sign": {"agree": 6, "disagree": 0, "too_close_to_tell": 2}, "on_each_pair's_order": {"agree": 19, "disagree": 2, "too_close_to_tell": 7}}, "HSE06-D3(BJ) against r²SCAN+rVV10": {"on_each_member's_sign": {"agree": 6, "disagree": 0, "too_close_to_tell": 2}, "on_each_pair's_order": {"agree": 25, "disagree": 0, "too_close_to_tell": 3}, "mean_difference": -0.0425, "mean_absolute_difference_as_percent_of_the_mean_size": 20.6, "mean_absolute_difference_in_changes_between_members_as_percent_of_their_mean_size": 18.3}, "rev-vdW-DF2 against r²SCAN+rVV10": {"on_each_member's_sign": {"agree": 7, "disagree": 0, "too_close_to_tell": 1}, "on_each_pair's_order": {"agree": 26, "disagree": 0, "too_close_to_tell": 2}, "mean_difference": 0.143, "mean_absolute_difference_as_percent_of_the_mean_size": 46.9, "mean_absolute_difference_in_changes_between_members_as_percent_of_their_mean_size": 10.7}, "RPBE against r²SCAN+rVV10": {"on_each_member's_sign": {"agree": 7, "disagree": 0, "too_close_to_tell": 1}, "on_each_pair's_order": {"agree": 21, "disagree": 1, "too_close_to_tell": 6}, "mean_difference": 0.554, "mean_absolute_difference_as_percent_of_the_mean_size": 182.3, "mean_absolute_difference_in_changes_between_members_as_percent_of_their_mean_size": 38.2}}}, {"quantity": "the adsorption energy, in eV", "methods_and_checks": ["Plane-wave PAW DFT on slabs in the DFT code, with no zero-point terms. A learned potential proposed the structures, r²SCAN+rVV10 converged them, and any other method is a single point on those. This sort of step missed our check against measurements. Against 3 measured activation energies of hydrides' and HCl's sticking on Si(001) and Ge(001), with zero-point terms added and the lowest of our mechanisms for each, r²SCAN+rVV10 was off by 0.33 eV on average (98% of their mean size), and too low in each. On the same structures the error was 0.26 eV (77%) in HSE06-D3(BJ), 0.21 eV (62%) in rev-vdW-DF2, 0.19 eV (57%) in RPBE. An apparent activation energy of sticking is only a rough measure of the saddle's energy from the gas. RPBE has no dispersion term, so can put a state that dispersion binds, as it does a large adsorbed molecule, far too high. The methods' agreement is therefore also counted without it."], "members": [{"member": "AsH₃(g) → AsH₂* + H*", "note": "Its own record lists a doubt.", "r²SCAN+rVV10": -0.76, "HSE06-D3(BJ)": -0.89, "rev-vdW-DF2": -0.57, "RPBE": -0.19}, {"member": "BH₃(g) → BH₂* + H*", "note": "In its lowest product a fragment is also bonded to a further atom of the surface, and other members may have missed such a form. Its reaction energy is for the product in which BH₂ goes to the Ga atom and H to the Ge atom, and its other values are for a path on which BH₂ goes to the Ge atom and H to the Ga atom.", "r²SCAN+rVV10": -1.49, "HSE06-D3(BJ)": -1.49, "rev-vdW-DF2": -1.28, "RPBE": -1.0}, {"member": "GeH₄(g) → GeH₃* + H*", "note": "Its own record lists a doubt.", "r²SCAN+rVV10": -0.37, "HSE06-D3(BJ)": -0.47, "rev-vdW-DF2": -0.31, "RPBE": 0.12}, {"member": "PH₃(g) → PH₂* + H*", "note": "Its own record lists a doubt.", "r²SCAN+rVV10": -1.05, "HSE06-D3(BJ)": -1.14, "rev-vdW-DF2": -0.83, "RPBE": -0.41}, {"member": "SiH₂Cl₂(g) → SiHCl₂* + H*", "note": "Its own record lists a doubt. Its reaction energy is for the product in which SiHCl₂ goes to the Ga atom and H to the Ge atom, and its other values are for a path on which SiHCl₂ goes to the Ge atom and H to the Ga atom.", "r²SCAN+rVV10": -0.56, "HSE06-D3(BJ)": -0.77, "rev-vdW-DF2": -0.48, "RPBE": 0.33}, {"member": "SiH₃CH₃(g) → SiH₂CH₃* + H*", "note": "Its own record lists a doubt. Its reaction energy is for the product in which SiH₂CH₃ goes to the Ge atom and H to the Ga atom, and its other values are for a path on which SiH₂CH₃ goes to the Ga atom and H to the Ge atom.", "r²SCAN+rVV10": -0.48, "HSE06-D3(BJ)": -0.59, "rev-vdW-DF2": -0.37, "RPBE": 0.13}, {"member": "SiH₄(g) → SiH₃* + H*", "r²SCAN+rVV10": -0.32, "HSE06-D3(BJ)": -0.43, "rev-vdW-DF2": -0.25, "RPBE": 0.12}, {"member": "Si₂H₆(g) → Si₂H₅* + H*", "note": "Its own record lists a doubt. Its reaction energy is for the product in which Si₂H₅ goes to the Ga atom and H to the Ge atom, and its other values are for a path on which Si₂H₅ goes to the Ge atom and H to the Ga atom.", "r²SCAN+rVV10": -0.55, "HSE06-D3(BJ)": -0.74, "rev-vdW-DF2": -0.46, "RPBE": 0.26}], "agreement": {"margin": 0.03, "all methods but RPBE": {"on_each_member's_sign": {"agree": 8, "disagree": 0}, "on_each_pair's_order": {"agree": 27, "disagree": 0, "too_close_to_tell": 1}}, "all methods": {"on_each_member's_sign": {"agree": 3, "disagree": 5}, "on_each_pair's_order": {"agree": 18, "disagree": 6, "too_close_to_tell": 4}}, "HSE06-D3(BJ) against r²SCAN+rVV10": {"on_each_member's_sign": {"agree": 8, "disagree": 0}, "on_each_pair's_order": {"agree": 27, "disagree": 0, "too_close_to_tell": 1}, "mean_difference": -0.117, "mean_absolute_difference_as_percent_of_the_mean_size": 16.8, "mean_absolute_difference_in_changes_between_members_as_percent_of_their_mean_size": 16.6}, "rev-vdW-DF2 against r²SCAN+rVV10": {"on_each_member's_sign": {"agree": 8, "disagree": 0}, "on_each_pair's_order": {"agree": 27, "disagree": 0, "too_close_to_tell": 1}, "mean_difference": 0.129, "mean_absolute_difference_as_percent_of_the_mean_size": 18.5, "mean_absolute_difference_in_changes_between_members_as_percent_of_their_mean_size": 17.4}, "RPBE against r²SCAN+rVV10": {"on_each_member's_sign": {"agree": 3, "disagree": 5}, "on_each_pair's_order": {"agree": 18, "disagree": 6, "too_close_to_tell": 4}, "mean_difference": 0.618, "mean_absolute_difference_as_percent_of_the_mean_size": 88.5, "mean_absolute_difference_in_changes_between_members_as_percent_of_their_mean_size": 42.1}}}, {"quantity": "the reaction energy, in eV", "methods_and_checks": ["Plane-wave PAW DFT on slabs in the DFT code, with no zero-point terms. A learned potential proposed the structures, r²SCAN+rVV10 converged them, and any other method is a single point on those. This sort of step missed our check against measurements. Against 3 measured activation energies of hydrides' and HCl's sticking on Si(001) and Ge(001), with zero-point terms added and the lowest of our mechanisms for each, r²SCAN+rVV10 was off by 0.33 eV on average (98% of their mean size), and too low in each. On the same structures the error was 0.26 eV (77%) in HSE06-D3(BJ), 0.21 eV (62%) in rev-vdW-DF2, 0.19 eV (57%) in RPBE. An apparent activation energy of sticking is only a rough measure of the saddle's energy from the gas. RPBE has no dispersion term, so can put a state that dispersion binds, as it does a large adsorbed molecule, far too high. The methods' agreement is therefore also counted without it."], "members": [{"member": "AsH₃(g) → AsH₂* + H*", "note": "Its own record lists a doubt.", "r²SCAN+rVV10": -1.28, "HSE06-D3(BJ)": -1.35, "rev-vdW-DF2": -1.01, "RPBE": -0.7}, {"member": "BH₃(g) → BH₂* + H*", "note": "In its lowest product a fragment is also bonded to a further atom of the surface, and other members may have missed such a form. Its reaction energy is for the product in which BH₂ goes to the Ga atom and H to the Ge atom, and its other values are for a path on which BH₂ goes to the Ge atom and H to the Ga atom.", "r²SCAN+rVV10": -1.51, "HSE06-D3(BJ)": -1.46, "rev-vdW-DF2": -1.21, "RPBE": -0.84}, {"member": "GeH₄(g) → GeH₃* + H*", "note": "Its own record lists a doubt.", "r²SCAN+rVV10": -1.12, "HSE06-D3(BJ)": -1.21, "rev-vdW-DF2": -0.86, "RPBE": -0.48}, {"member": "PH₃(g) → PH₂* + H*", "note": "Its own record lists a doubt.", "r²SCAN+rVV10": -1.09, "HSE06-D3(BJ)": -1.13, "rev-vdW-DF2": -0.82, "RPBE": -0.53}, {"member": "SiH₂Cl₂(g) → SiHCl₂* + H*", "note": "Its own record lists a doubt. Its reaction energy is for the product in which SiHCl₂ goes to the Ga atom and H to the Ge atom, and its other values are for a path on which SiHCl₂ goes to the Ge atom and H to the Ga atom.", "r²SCAN+rVV10": -1.27, "HSE06-D3(BJ)": -1.43, "rev-vdW-DF2": -1.0, "RPBE": -0.37}, {"member": "SiH₃CH₃(g) → SiH₂CH₃* + H*", "note": "Its own record lists a doubt. Its reaction energy is for the product in which SiH₂CH₃ goes to the Ge atom and H to the Ga atom, and its other values are for a path on which SiH₂CH₃ goes to the Ga atom and H to the Ge atom.", "r²SCAN+rVV10": -1.05, "HSE06-D3(BJ)": -1.15, "rev-vdW-DF2": -0.77, "RPBE": -0.27}, {"member": "SiH₄(g) → SiH₃* + H*", "r²SCAN+rVV10": -0.98, "HSE06-D3(BJ)": -1.06, "rev-vdW-DF2": -0.71, "RPBE": -0.36}, {"member": "Si₂H₆(g) → Si₂H₅* + H*", "note": "Its own record lists a doubt. Its reaction energy is for the product in which Si₂H₅ goes to the Ga atom and H to the Ge atom, and its other values are for a path on which Si₂H₅ goes to the Ge atom and H to the Ga atom.", "r²SCAN+rVV10": -1.29, "HSE06-D3(BJ)": -1.45, "rev-vdW-DF2": -0.99, "RPBE": -0.37}], "agreement": {"margin": 0.03, "all methods but RPBE": {"on_each_member's_sign": {"agree": 8, "disagree": 0}, "on_each_pair's_order": {"agree": 21, "disagree": 0, "too_close_to_tell": 7}}, "all methods": {"on_each_member's_sign": {"agree": 8, "disagree": 0}, "on_each_pair's_order": {"agree": 14, "disagree": 8, "too_close_to_tell": 6}}, "HSE06-D3(BJ) against r²SCAN+rVV10": {"on_each_member's_sign": {"agree": 8, "disagree": 0}, "on_each_pair's_order": {"agree": 21, "disagree": 0, "too_close_to_tell": 7}, "mean_difference": -0.0812, "mean_absolute_difference_as_percent_of_the_mean_size": 7.8, "mean_absolute_difference_in_changes_between_members_as_percent_of_their_mean_size": 38.5}, "rev-vdW-DF2 against r²SCAN+rVV10": {"on_each_member's_sign": {"agree": 8, "disagree": 0}, "on_each_pair's_order": {"agree": 24, "disagree": 0, "too_close_to_tell": 4}, "mean_difference": 0.278, "mean_absolute_difference_as_percent_of_the_mean_size": 23.1, "mean_absolute_difference_in_changes_between_members_as_percent_of_their_mean_size": 8.2}, "RPBE against r²SCAN+rVV10": {"on_each_member's_sign": {"agree": 8, "disagree": 0}, "on_each_pair's_order": {"agree": 17, "disagree": 5, "too_close_to_tell": 6}, "mean_difference": 0.709, "mean_absolute_difference_as_percent_of_the_mean_size": 59.1, "mean_absolute_difference_in_changes_between_members_as_percent_of_their_mean_size": 82.2}}}]}